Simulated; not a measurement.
{"series": "CoH(PF3)4* → Co(PF3)4* + H*, on the clean faces of conductors", "what_changes": "the face", "about": "These values are gathered from the members' own records, and the series may have further members that aren't given here. A pair of members is compared in the methods that have both. The methods disagree on it if two put it in opposite orders, each by more than any stated margin, and it's otherwise too close to tell if one is within that margin. Signs are counted likewise. A percentage is null where the mean size is within the margin. Agreement between methods doesn't show that they're right.", "quantities": [{"quantity": "the reaction's energy, in eV", "methods_and_checks": ["Plane-wave PAW DFT. rev-vdW-DF2 made the structures and vibrations, from starts that learned potentials proposed, and r²SCAN+rVV10, optB88-vdW and RPBE are single points on those structures. optB88-vdW is close kin to rev-vdW-DF2, so their agreement shows little, and RPBE has no dispersion, so it binds large fragments too weakly. A star marks what is adsorbed. Each fragment is alone in its cell on a clean face, where a film that grows is crowded and rough. Energies are electronic, with no zero-point energy unless they say so. Against 9 binding energies of H, O and small molecules on Ru, Rh and Ir, derived from measurements, the mean absolute error was 0.33 eV (29% of the mean size) in rev-vdW-DF2, 0.49 (43%) in r²SCAN+rVV10, 0.33 (29%) in optB88-vdW and 0.29 (25%) in RPBE. In rev-vdW-DF2, all of them were too strong. RPBE's error is mostly that of NH₃ and two alkanes, which it binds too weakly or not at all. In rev-vdW-DF2, 7 differences between them of over 0.2 eV (0.61 on average) were 25% off, and 100% had the right sign. So rev-vdW-DF2 missed our pass mark (0.2 eV and 25%, with differences under 50% off and 85% right in sign). Trends between faces are barely tested. No measured case had a halogen, a precursor or a large ligand, or was on Mo or a compound. In all 26 whole reactions that were checked against tabulated enthalpies (of metal halides, carbonyls and RuO₄), all four methods put the way from the gaseous precursor to the film too far uphill, by a mean 1.6 to 1.9 eV a molecule (47% to 57% of the mean size). Their spread doesn't show this error, and how it's shared among the steps is unknown."], "members": [{"member": "Co(0001)", "note": "CoH(PF3)4* is taken as it lands from the gas, with no full bond from its Co to the slab. A form with one may be much lower, and may be the one in which it lands on another face.", "rev-vdW-DF2": -0.72, "r²SCAN+rVV10": -1.08, "optB88-vdW": -0.59, "RPBE": 0.84}, {"member": "CoAl(110)", "note": "CoH(PF3)4* is taken as it lands from the gas, with no full bond from its Co to the slab. A form with one may be much lower, and may be the one in which it lands on another face.", "rev-vdW-DF2": -1.8, "r²SCAN+rVV10": -2.24, "optB88-vdW": -1.59, "RPBE": -0.24}, {"member": "CoSi(100)", "note": "CoH(PF3)4* is taken as it lands from the gas, with no full bond from its Co to the slab. A form with one may be much lower, and may be the one in which it lands on another face.", "rev-vdW-DF2": -0.1, "r²SCAN+rVV10": -0.19, "optB88-vdW": -0.12, "RPBE": 0.02}, {"member": "CoSi₂(110)", "note": "CoH(PF3)4* is taken as it lands from the gas, with no full bond from its Co to the slab. A form with one may be much lower, and may be the one in which it lands on another face.", "rev-vdW-DF2": 0.33, "r²SCAN+rVV10": 0.26, "optB88-vdW": 0.31, "RPBE": 0.83}, {"member": "CoSi₂(111)", "note": "CoH(PF3)4* is taken as it lands from the gas, with no full bond from its Co to the slab. A form with one may be much lower, and may be the one in which it lands on another face. Co(PF3)4* moves an atom of the slab by 0.82 Å, so it doesn't simply lie on the face as that was cut.", "rev-vdW-DF2": 0.26, "r²SCAN+rVV10": 0.3, "optB88-vdW": 0.21, "RPBE": 0.64}], "agreement": {"margin": 0.05, "all methods but RPBE": {"on_each_member's_sign": {"agree": 5, "disagree": 0}, "on_each_pair's_order": {"agree": 9, "disagree": 0, "too_close_to_tell": 1}}, "all methods": {"on_each_member's_sign": {"agree": 3, "disagree": 1, "too_close_to_tell": 1}, "on_each_pair's_order": {"agree": 6, "disagree": 2, "too_close_to_tell": 2}}, "r²SCAN+rVV10 against rev-vdW-DF2": {"on_each_member's_sign": {"agree": 5, "disagree": 0}, "on_each_pair's_order": {"agree": 9, "disagree": 0, "too_close_to_tell": 1}, "mean_difference": -0.184, "mean_absolute_difference_as_percent_of_the_mean_size": 31.2, "mean_absolute_difference_in_changes_between_members_as_percent_of_their_mean_size": 23.9}, "optB88-vdW against rev-vdW-DF2": {"on_each_member's_sign": {"agree": 5, "disagree": 0}, "on_each_pair's_order": {"agree": 10, "disagree": 0}, "mean_difference": 0.05, "mean_absolute_difference_as_percent_of_the_mean_size": 13.4, "mean_absolute_difference_in_changes_between_members_as_percent_of_their_mean_size": 12.8}, "RPBE against rev-vdW-DF2": {"on_each_member's_sign": {"agree": 3, "disagree": 1, "too_close_to_tell": 1}, "on_each_pair's_order": {"agree": 7, "disagree": 2, "too_close_to_tell": 1}, "mean_difference": 0.824, "mean_absolute_difference_as_percent_of_the_mean_size": 128.3, "mean_absolute_difference_in_changes_between_members_as_percent_of_their_mean_size": 77.5}}}, {"quantity": "the barrier, as the rise from the reactants to the highest of them, the top and the products, in eV", "methods_and_checks": ["Plane-wave PAW DFT. rev-vdW-DF2 made the structures and vibrations, from starts that learned potentials proposed, and r²SCAN+rVV10, optB88-vdW and RPBE are single points on those structures. optB88-vdW is close kin to rev-vdW-DF2, so their agreement shows little, and RPBE has no dispersion, so it binds large fragments too weakly. A star marks what is adsorbed. Each fragment is alone in its cell on a clean face, where a film that grows is crowded and rough. Energies are electronic, with no zero-point energy unless they say so. Against 15 barriers of small molecules on Ru, Rh, Ir and NiAl, derived from measurements (three are those of functionals that match molecular beams, one of them RPBE), the mean absolute error was 0.41 eV (46% of the mean size) in rev-vdW-DF2, 0.50 (55%) in r²SCAN+rVV10, 0.35 (39%) in optB88-vdW and 0.16 (18%) in RPBE. On average rev-vdW-DF2 put the 7 from the gas 0.56 eV (77%) too low, the 5 splittings on the surface 0.29 eV (31%) too low and the 3 recombinations 0.28 eV (22%) too high. In rev-vdW-DF2, 29 differences between them of over 0.2 eV (0.87 on average) were 58% off, and 86% had the right sign. So rev-vdW-DF2 missed our pass mark (0.2 eV and 25%, with differences under 50% off and 85% right in sign). RPBE met it. Trends between faces are barely tested. No measured case had a halogen, a precursor or a large ligand, or was on Mo or a silicide. In all 26 whole reactions that were checked against tabulated enthalpies (of metal halides, carbonyls and RuO₄), all four methods put the way from the gaseous precursor to the film too far uphill, by a mean 1.6 to 1.9 eV a molecule (47% to 57% of the mean size). Their spread doesn't show this error, and how it's shared among the steps is unknown."], "members": [{"member": "Co(0001)", "note": "CoH(PF3)4* is taken as it lands from the gas, with no full bond from its Co to the slab. A form with one may be much lower, and may be the one in which it lands on another face. On PET-MAD the molecule broke as it landed in 23 of 112 tries, so it probably also has a faster way to split than this one.", "rev-vdW-DF2": 0.32, "r²SCAN+rVV10": 0.26, "optB88-vdW": 0.31, "RPBE": 0.99}, {"member": "CoAl(110)", "note": "CoH(PF3)4* is taken as it lands from the gas, with no full bond from its Co to the slab. A form with one may be much lower, and may be the one in which it lands on another face.", "rev-vdW-DF2": 0.31, "r²SCAN+rVV10": 0.38, "optB88-vdW": 0.29, "RPBE": 0.82}, {"member": "CoSi(100)", "note": "In DFT a rough band between a minimum of the reactants and one of the products showed no saddle above both, so the top is the highest minimum on it. CoH(PF3)4* is taken as it lands from the gas, with no full bond from its Co to the slab. A form with one may be much lower, and may be the one in which it lands on another face.", "rev-vdW-DF2": 0.28, "r²SCAN+rVV10": 0.32, "optB88-vdW": 0.26, "RPBE": 0.27}, {"member": "CoSi₂(110)", "note": "CoH(PF3)4* is taken as it lands from the gas, with no full bond from its Co to the slab. A form with one may be much lower, and may be the one in which it lands on another face.", "rev-vdW-DF2": 0.55, "r²SCAN+rVV10": 0.59, "optB88-vdW": 0.54, "RPBE": 1.01}, {"member": "CoSi₂(111)", "note": "CoH(PF3)4* is taken as it lands from the gas, with no full bond from its Co to the slab. A form with one may be much lower, and may be the one in which it lands on another face. Co(PF3)4* moves an atom of the slab by 0.82 Å, so it doesn't simply lie on the face as that was cut.", "rev-vdW-DF2": 0.88, "r²SCAN+rVV10": 0.97, "optB88-vdW": 0.88, "RPBE": 1.32}], "agreement": {"margin": 0.05, "all methods but RPBE": {"on_each_member's_sign": {"agree": 5, "disagree": 0}, "on_each_pair's_order": {"agree": 7, "disagree": 0, "too_close_to_tell": 3}}, "all methods": {"on_each_member's_sign": {"agree": 5, "disagree": 0}, "on_each_pair's_order": {"agree": 6, "disagree": 2, "too_close_to_tell": 2}}, "r²SCAN+rVV10 against rev-vdW-DF2": {"on_each_member's_sign": {"agree": 5, "disagree": 0}, "on_each_pair's_order": {"agree": 7, "disagree": 0, "too_close_to_tell": 3}, "mean_difference": 0.036, "mean_absolute_difference_as_percent_of_the_mean_size": 12.8, "mean_absolute_difference_in_changes_between_members_as_percent_of_their_mean_size": 22.9}, "optB88-vdW against rev-vdW-DF2": {"on_each_member's_sign": {"agree": 5, "disagree": 0}, "on_each_pair's_order": {"agree": 7, "disagree": 0, "too_close_to_tell": 3}, "mean_difference": -0.012, "mean_absolute_difference_as_percent_of_the_mean_size": 2.6, "mean_absolute_difference_in_changes_between_members_as_percent_of_their_mean_size": 3.5}, "RPBE against rev-vdW-DF2": {"on_each_member's_sign": {"agree": 5, "disagree": 0}, "on_each_pair's_order": {"agree": 6, "disagree": 0, "too_close_to_tell": 4}, "mean_difference": 0.414, "mean_absolute_difference_as_percent_of_the_mean_size": 89.3, "mean_absolute_difference_in_changes_between_members_as_percent_of_their_mean_size": 99.3}}}]}